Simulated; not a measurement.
{"formula": "AcH2", "space_group": "Fm-3m", "property": "orbital make-up of the electronic states", "method": {"name": "r²SCAN, with Löwdin's projections of the states", "program": "our DFT code", "known_error": "In our tests on 61 crystals, our DFT code and VASP agreed within 0.05 eV on a centre and 1 point on a share nine times in ten, but another choice of orbitals often changes a share by 10 to 60% of itself, and typically moves a centre by 0.1 eV, or by 0.3 for an early metal's d and 0.7 for a metal's p."}, "notes": ["Our DFT code projects the states on free atoms' orbitals, made orthogonal by Löwdin's method, and our own script averages over energy, so counts and shares are approximate.", "A shell's centre is the mean energy of the middle 80% of its filled states, over all its element's atoms, and its marks are the means around their 10% and 90% points. Its count includes its share of the bonds, so a formally empty shell has one too.", "Energies are from the Fermi level, and states are counted down to −12 eV, or −17 for Ac 6d. A shell may have gaps between its marks, so its centre is a mean and needn't be a level. Weight in a distant band can pull a mark far out, and the centre too.", "Densities of states are of both spins, and are converged to about 5%, except beside narrow peaks and in dips. Those at the Fermi level are averaged over about 0.1 eV, so beside a steep edge they take in its tail.", "The rest of the states lies in shells that aren't named, such as most elements' outer s, or in no orbital, as between the atoms. Most metals' empty p shells aren't projected on, so their neighbours' counts and shares take in part of that weight.", "The d shell of Ac is wide enough to take in part of the neighbours' states, so its weight in the filled states and at the Fermi level can be too high.", "The f shell of Ac is empty in the free atom, so its count is mixed in from other states, and its weight in the filled states and at the Fermi level depends much on the projection.", "The values leave out spin–orbit coupling."], "structure": {"cell": {"a": 5.919}, "sites": [["Ac", "4a", 0, 0, 0], ["H", "8c", 0.25, 0.25, 0.25]], "relaxed_in": "r²SCAN", "starting_structure": "a calculated one from the Materials Project"}, "values": {"filled_shells": {"Ac 6d": {"electrons_per_atom": 2.0, "centre_eV": -2.97, "lower_mark_eV": -6.7, "upper_mark_eV": -0.3}, "Ac 5f": {"electrons_per_atom": 0.3, "centre_eV": -3.36, "lower_mark_eV": -4.8, "upper_mark_eV": -0.4}, "H 1s": {"electrons_per_atom": 1.1, "centre_eV": -4.34, "lower_mark_eV": -5.5, "upper_mark_eV": -3.5}}, "states_at_the_fermi_level_per_eV_per_atom": 0.29, "mean_states_per_eV_per_atom_in_ranges_from_the_fermi_level": {"−1.5 to 0 eV": 0.22, "−0.3 to 0 eV": 0.3, "0 to 0.3 eV": 0.28, "0 to 1.5 eV": 0.23}, "shares_at_the_fermi_level_percent": {"Ac 6d": 81, "Ac 5f": 12, "H 1s": 1, "the rest": 6}, "states_at_the_fermi_level_per_eV_per_atom_of_its_element": {"Ac 6d": 0.7, "Ac 5f": 0.1, "H 1s": 0.006}}, "ground_state": {"method": "r²SCAN", "program": "our DFT code", "energy_above_hull_meV_per_atom": 0, "magnetic_order": "none"}, "notes_on_the_results": {"notes": ["Within 1.5 eV of the Fermi level the density of states, per eV and atom and averaged over about 0.1 eV, is highest (0.48) at the upper end of that range. Within 1.5 eV of the Fermi level it is lowest (0.065) at the lower end of that range."]}, "run_times": {"this_property": ["Our DFT code, r²SCAN single point with density of states (3 atoms, 10×10×10 k-mesh, 19×19×19 k-mesh for the density of states): 6 s on 4 vCPUs (AMD EPYC)."]}}